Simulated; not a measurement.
{"material": "amorphous Ge₁₈Ga₁₆Te₆₆", "nominal_atomic_percent": {"Ga": 16.0, "Ge": 18.0, "Te": 66.0}, "how_its_cells_were_made": "A learned potential (a NEP) cooled 6 melts of about 100 atoms (starting temperature 1200 K) at 0.7 K/ps, under 0.3 GPa, and another, PET-MAD, annealed them. VASP, in r²SCAN+rVV10 without spin, then relaxed each glass's atoms and volume at 0 K. The melts were cooled under a load, which was chosen to bring six trial glasses near their measured densities. So fast a quench leaves more disorder than a real glass has, and the composition may really crystallise or unmix.", "cell": "Number 5 of 6. One cell's values scatter about the glass's.", "atoms_in_the_cell": {"Ga": 16, "Ge": 18, "Te": 66}, "structure": {"method": "A learned potential's quench, last relaxed in r²SCAN+rVV10 by our DFT code.", "cubic_cell_side_angstrom": 14.873, "positions_angstrom": {"Ga": [[5.55, 4.87, 2.24], [8.96, 0.77, 12.07], [0.76, 9.47, 5.21], [11.08, 13.06, 2.49], [5.63, 10.07, 10.28], [13.04, 4.19, 14.1], [14.58, 3.89, 2.23], [7.16, 4.92, 6.3], [0.98, 2.37, 13.54], [8.67, 11.17, 7.45], [6.51, 13.84, 9.08], [11.39, 6.6, 2.32], [3.29, 10.91, 3.82], [7.31, 8.97, 14.08], [11.3, 8.38, 9.52], [13.09, 0.22, 11.37]], "Ge": [[0.39, 3.17, 5.75], [7.53, 4.58, 13.52], [0.07, 8.49, 1.51], [2.38, 6.53, 7.27], [9.85, 8.35, 5.21], [4.94, 0.65, 12.04], [10.67, 4.13, 10.75], [10.72, 4.81, 6.26], [0.08, 12.42, 3.19], [6.0, 12.1, 1.83], [3.54, 0.31, 2.78], [12.64, 0.92, 3.68], [1.31, 8.17, 11.27], [11.37, 0.51, 7.99], [6.78, 1.37, 0.64], [10.77, 10.43, 0.62], [14.12, 11.43, 10.2], [0.75, 0.67, 5.36]], "Te": [[3.58, 11.62, 11.24], [0.31, 14.45, 8.2], [9.11, 10.77, 13.51], [2.64, 8.42, 3.72], [0.48, 10.36, 14.48], [13.21, 12.48, 7.98], [13.3, 1.56, 13.65], [11.0, 9.87, 7.27], [3.55, 3.16, 2.29], [1.56, 11.99, 5.55], [2.43, 0.41, 14.5], [13.75, 1.71, 9.3], [4.56, 2.23, 14.23], [12.15, 5.83, 12.31], [1.21, 4.19, 8.05], [12.55, 9.76, 11.35], [3.98, 13.28, 8.91], [4.68, 6.61, 0.49], [3.31, 12.26, 1.61], [12.42, 12.41, 0.33], [9.39, 13.47, 6.36], [2.84, 9.24, 13.29], [8.99, 6.78, 14.3], [6.94, 14.66, 6.67], [0.69, 4.75, 14.81], [3.45, 0.51, 5.59], [13.71, 9.99, 3.47], [9.78, 2.92, 13.24], [5.56, 6.06, 4.56], [0.66, 5.22, 4.2], [0.1, 1.26, 2.47], [1.5, 10.18, 9.33], [10.36, 0.7, 2.45], [8.74, 2.94, 5.4], [8.27, 5.45, 10.69], [12.6, 2.54, 5.74], [12.77, 13.33, 4.58], [7.83, 3.65, 1.57], [2.25, 3.47, 11.6], [2.99, 1.01, 10.29], [8.78, 6.7, 2.22], [5.78, 8.22, 12.11], [12.15, 6.91, 4.77], [3.3, 6.87, 9.83], [4.91, 8.71, 8.15], [9.56, 2.59, 8.09], [0.14, 8.31, 7.54], [9.53, 10.99, 2.85], [9.16, 8.08, 11.01], [12.13, 5.99, 8.68], [7.78, 11.66, 9.92], [14.25, 5.12, 10.32], [5.94, 8.91, 1.4], [5.64, 11.81, 4.6], [5.39, 4.0, 7.97], [4.35, 3.3, 5.39], [8.05, 14.28, 14.19], [12.3, 8.21, 0.44], [14.85, 13.24, 11.92], [6.96, 1.29, 10.44], [10.7, 14.24, 10.64], [6.91, 9.75, 6.03], [6.3, 14.8, 2.75], [5.6, 13.11, 13.0], [11.96, 4.08, 1.65], [8.82, 6.73, 7.24]]}}, "density": {"method": "The volume that VASP's r²SCAN+rVV10 gave after the learned potential's quench.", "known_error": "It was about 4% under the measured density in 32 chalcogenide glasses and films.", "g_per_cm3": 5.47}, "thermal_conductivity": {"method": "Calculated by the harmonic theory of Allen and Feldman, in r²SCAN+rVV10 without spin, by our plane-wave PAW DFT code. That relaxed the cell's atoms again at its volume, to 0.003 eV/Å, and found its force constants by perturbation theory, at 420 eV and Γ. They were interpolated to 4×4×4 wavevectors, with the long-ranged forces of the Born charges. A mode's diffusivity sums its couplings to the others by the heat flux, and we gave that sum's delta function a Gaussian's standard deviation of 0.3 meV, which is four spacings of the lower half of the modes. The modes have Bose–Einstein statistics, and the structure is frozen at every temperature. Anharmonicity, the long free paths of sound waves, any electrons' heat and a film's interfaces are left out.", "known_error": "It usually reads low, and it failed its check on changes. For about 35 chalcogenide glasses and films at room temperature, it gave a median of about 0.75 of the measured value, and 0.6 to 1.15 for eight in ten. Most bulk selenides read about 0.7, as did Ge₂Sb₂Te₅, the best-measured film, while one laboratory's films and two Te-rich glasses mostly read high. It followed the changes among bulk Ge–Ga–Se glasses, but among like tellurides it did worse than assuming none. Other temperatures are unchecked, and many such glasses soften or crystallise below 600 K.", "at_300_k_w_per_m_k": 0.145, "along_x_y_and_z_at_300_k_w_per_m_k": [0.148, 0.148, 0.138], "by_temperature_w_per_m_k": {"100 K": 0.136, "150 K": 0.141, "200 K": 0.143, "250 K": 0.144, "300 K": 0.145, "400 K": 0.145, "500 K": 0.146, "600 K": 0.146}}, "dielectric_response": {"method": "Perturbation theory in r²SCAN+rVV10 by our DFT code, on one shifted k-point, with the ions' part from the harmonic modes at Γ. One soft mode can dominate that part in a cell.", "known_error": "These weren't checked against measurements, and defect levels in a quenched cell's gap can inflate them. In 99 chalcogenide cells the electronic constant was a median 6% above that of a method in VASP, and the static one 9%. In this cell, the program warned that the k-points may be too few for this response.", "electronic_dielectric_constant": 14.7, "static_dielectric_constant": 26.7, "mean_born_charges_e": {"Ga": 2.4, "Ge": 2.12, "Te": -1.16}}, "run_times": ["r²SCAN+rVV10 relaxation, perturbation theory with a field and Allen–Feldman sums in our DFT code (100 atoms): 4,560 s on 16 vCPUs (AMD EPYC)."]}